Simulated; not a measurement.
{"formula": "Tl9GdSe6", "space_group": "I4/m", "property": "Bader charges", "method": {"name": "r²SCAN+rVV10, with Bader's analysis of the density", "program": "our DFT code", "known_error": "In our tests on over 100 crystals, our DFT code's and VASP's mean charges of an element differed by 0.01 e in the median, and by about 0.3 e at most, in perchlorates, where our DFT code's match a calculation with all the electrons."}, "notes": ["Sites are numbered by element in the order of the structure's list, and are given only where an element's atoms differ by 0.05 e or more.", "A Bader charge is not an oxidation state: in a salt it's usually smaller, and in an alloy it also counts how the atoms share the space.", "Our own script averages the atoms' charges, and gives any maximum of the density on a bond between two like atoms of a non-metal or metalloid to those atoms.", "The values leave out spin–orbit coupling.", "The remaining notes are on the crystal's structure and ground state.", "Without spin–orbit coupling, a narrow gap in r²SCAN+rVV10 of a compound of Sb, Te, Hg or Tl can be too wide as well as too narrow.", "With spin–orbit coupling a gap in r²SCAN+rVV10 is usually too narrow, so it needn't be nearer the real one than the gap without.", "r²SCAN+rVV10 can choose the wrong magnetic order, or give one to a crystal that really has none."], "caution": "The crystal's structure or ground state is in some doubt; see the notes after the results.", "values": {"mean_charges_e": {"Tl": 0.46, "Gd": 1.82, "Se": -1.0}, "charges_of_unlike_sites_e": {"Tl1": 0.54, "Tl2": 0.45, "Se1": -1.05, "Se2": -0.98}, "mean_basin_volumes_Å3": {"Tl": 28.1, "Gd": 17.3, "Se": 31.4}}, "structure": {"cell": {"a": 8.461, "c": 12.811}, "sites": [["Tl", "2a", 0, 0, 0], ["Tl", "16i", 0.1469, 0.3476, 0.3436], ["Gd", "2b", 0, 0, 0.5], ["Se", "4e", 0, 0, 0.2741], ["Se", "8h", 0.1823, 0.3548, 0]], "relaxed_in": "r²SCAN+rVV10", "starting_structure": "a calculated one, made by putting other elements into a structure from the Materials Project or the Crystallography Open Database and relaxing it with the learned potential PET-OMat"}, "ground_state": {"method": "r²SCAN+rVV10", "program": "our DFT code", "energy_above_hull_meV_per_atom": 11, "magnetic_order": "ferromagnetic", "kind_of_order_is_decided_in_this_method": false}, "notes_on_the_results": {"notes": ["The remaining notes are on the crystal's structure and ground state.", "The magnetic order is undecided, since the lowest states are too close to rank with confidence. The spins lie 8.5 Å or more apart and hardly couple, so they would be paramagnetic at all but the lowest temperatures."]}, "run_times": {"this_property": ["Our DFT code, r²SCAN+rVV10 single point with Bader charges (16 atoms, 128 k-points, spin-polarised): 1.9 min on 16 vCPUs (Intel Xeon)."]}}